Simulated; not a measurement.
{"material": "amorphous Si₉₅Ge₅ oxide", "nominal_atomic_percent": {"Ge": 1.67, "O": 66.67, "Si": 31.67}, "how_its_cells_were_made": "The learned potential PET-MAD-S 1.6 cooled 6 melts of about 99 atoms (starting temperature 3800 to 4500 K) at 83 to 99 K/ps, with its pressure corrected to DFT's, to 45% of their starting temperature, and then to 300 K in a few ps. VASP, in r²SCAN+rVV10 without spin, then relaxed each glass's atoms and volume at 0 K. Springs kept the hot anions from pairing. So fast a quench leaves more disorder than a real glass has, and the composition may really crystallise or unmix.", "cells": 6, "density": {"method": "The volume that VASP's r²SCAN+rVV10 gave after the learned potential's quench.", "known_error": "It was 4% from the measured density (root mean square) in 45 oxide glasses and dense films.", "caution": "Some of these results are doubtful; see the notes after them.", "g_per_cm3": 2.24, "notes_on_the_results": {"caution": ["In cells 2 and 4, 12% of the volume lies over 2.2 Å from any atom, where another cell of this glass has 4%. Such holes can put the density, the conductivity and the dielectric constants far under a dense film's."]}}, "thermal_conductivity": {"method": "Calculated by the harmonic theory of Allen and Feldman, in r²SCAN+rVV10 without spin, by our plane-wave PAW DFT code. That relaxed each cell's atoms again at its volume, to 0.003 eV/Å, and found its force constants by perturbation theory, at 500 eV and Γ. They were interpolated to 4×4×4 wavevectors, with the long-ranged forces of the Born charges. A mode's diffusivity sums its couplings to the others by the heat flux, and we gave that sum's delta function a Gaussian's standard deviation of 1.5 meV, which is four spacings of the lower half of the modes. The modes have Bose–Einstein statistics, and the structure is frozen at every temperature. Anharmonicity, the long free paths of sound waves, any electrons' heat and a film's interfaces are left out.", "known_error": "It usually reads low, and it failed its check on films. For about 55 bulk oxide glasses at room temperature, it gave a median 0.8 of the measured value, and 0.65 to 1.1 for eight in ten. About a quarter of those were measured as diffusivities, which we multiplied by our own heat capacities. For 19 oxide and nitride films the median was 0.8 too, but that range was 0.5 to 1.6, and it predicted the changes between one laboratory's films no better than assuming none. In–Zn and In–Ga–Zn oxides read 0.45 to 0.75, and no oxide of Hf or Zr could be checked. Other temperatures are nearly unchecked, and the cold values can be much lower still, as Si₃N₄'s was at 100 K.", "numerical_tests": "In tests on three to fourteen oxide cells each, other k-points, a higher cutoff or HSE06 moved the value at 300 K by under 2%. Twice the atoms moved Al₂O₃'s by 2%, and SiO₂'s by −1 ± 8%. VASP's force constants, with our own sum, agreed within 3% in two cells.", "cautions": ["Some of these results are doubtful; see the notes after them."], "at_300_k_w_per_m_k": 0.91, "its_standard_error_over_the_cells": 0.02, "by_cell_at_300_k_w_per_m_k": {"1": 0.913, "2": 0.846, "3": 0.94, "4": 0.862, "5": 0.914, "6": 0.986}, "thermal_diffusivity_at_300_k_mm2_per_s": 0.572, "by_temperature_w_per_m_k": {"100 K": 0.467, "150 K": 0.641, "200 K": 0.76, "250 K": 0.846, "300 K": 0.91, "400 K": 0.999, "500 K": 1.06, "600 K": 1.09}, "notes_on_the_results": {"cautions": ["In cell 3, some interpolated modes away from Γ are imaginary, and are left out."]}}, "minimum_thermal_conductivity": {"method": "Cahill and Pohl's formula, for comparison, with the speeds of sound from Voigt's averages of VASP's r²SCAN+rVV10 elastic constants. For those a learned potential proposed how the ions follow a strain.", "known_error": "For about 75 oxides and nitrides, the value at 300 K was a median 1.0 times the measured one, and 0.7 to 1.6 for eight in ten. Such cells' Young's moduli average about a fifth under the measured ones, so the speeds are probably a tenth low.", "longitudinal_and_transverse_speeds_km_per_s": [5.77, 3.44], "at_300_k_w_per_m_k": 0.99, "at_high_temperature_w_per_m_k": 1.1}, "thermodynamics": {"method": "Our harmonic sums over the same r²SCAN+rVV10 modes of our DFT code, at constant volume.", "known_error": "They weren't checked against measurements. They leave out anharmonicity, expansion, the glass transition and the configurational entropy.", "heat_capacity_j_per_g_k": {"100 K": 0.254, "150 K": 0.399, "200 K": 0.521, "250 K": 0.624, "300 K": 0.711, "400 K": 0.846, "500 K": 0.938, "600 K": 1.0}, "vibrational_entropy_at_300_k_j_per_k_and_mole_of_atoms": 14.2, "zero_point_energy_mev_per_atom": 104.0}, "vibrations": {"method": "Our sums over the same harmonic r²SCAN+rVV10 modes and Allen–Feldman diffusivities of our DFT code, with the cells pooled. A participation ratio is 1 where all atoms share a mode's energy equally.", "known_error": "They weren't checked against measurements. In four cells of various glasses, VASP's wavenumbers agreed within about 5 cm⁻¹ (root mean square). So small a cell describes the lowest band poorly, and overstates a localised mode's participation ratio.", "columns": ["per cent of the modes", "their mean diffusivity in mm²/s", "per cent of the conductivity at 300 K", "their mean participation ratio at Γ", "per cent of the infrared intensity at Γ, by the Born charges of every cell"], "by_wavenumber_per_cm": {"0 to 100": [6.4, 1.032, 19.2, 0.48, 0.0], "100 to 200": [11.0, 0.911, 28.3, 0.52, 0.2], "200 to 300": [11.9, 0.654, 20.5, 0.48, 0.8], "300 to 400": [13.3, 0.462, 14.5, 0.48, 3.7], "400 to 500": [11.6, 0.321, 7.7, 0.45, 10.4], "500 to 600": [4.9, 0.283, 2.4, 0.41, 2.5], "600 to 700": [4.9, 0.366, 2.5, 0.36, 2.3], "700 to 800": [6.6, 0.302, 2.2, 0.29, 3.5], "800 to 900": [7.3, 0.168, 1.1, 0.23, 5.9], "900 to 1000": [3.5, 0.063, 0.1, 0.09, 15.1], "1000 to 1100": [8.6, 0.158, 0.7, 0.2, 41.2], "1100 to 1200": [7.4, 0.255, 0.7, 0.23, 11.7], "1200 to 1300": [2.5, 0.215, 0.2, 0.1, 2.9]}}, "dielectric_response": {"method": "Perturbation theory in r²SCAN+rVV10 by our DFT code, on a shifted 2×2×2 mesh, with the ions' part from the harmonic modes at Γ. One soft mode can dominate that part in a cell, so these are medians over every cell.", "known_error": "These weren't themselves checked against measurements. In 356 oxide cells both constants were a median 2% above those of a method in VASP, whose static constant erred by about 25% against measured oxides. That one was 1.6 to 1.8 times too high for five of nine films with much La or Zr, and only 0.4 to 0.6 of the four highest measured constants, those of Nb₂O₅, SrTa₂O₆, LaLuO₃ and a bismuth borate.", "electronic_dielectric_constant": 2.13, "static_dielectric_constant": 3.72, "mean_born_charges_e": {"Ge": 3.1, "O": -1.59, "Si": 3.19}}, "run_times": ["r²SCAN+rVV10 relaxation, perturbation theory with a field and Allen–Feldman sums in our DFT code, 6 runs (99 atoms): 465 to 864 s each on 16 vCPUs (AMD EPYC)."]}